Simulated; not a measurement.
{"formula": "Cu2ScO4", "space_group": "C2/c", "property": "lattice thermal conductivity", "of": {"temperature_K": 300}, "method": {"name": "the phonons' Boltzmann equation with three-phonon, four-phonon and isotope scattering but none by spins, and wave-like tunnelling between branches, on forces from r²SCAN", "program": "The DFT code, phono3py 4.13 and FourPhonon 1.3, with our own scripts for the force constants", "known_error": "In our test of r²SCAN near 300 K on 44 crystals that are bonded in three dimensions, it lay typically 13% above single crystals' measured values and 50% above polycrystals', and one in ten was off by a factor of 2. None of those was a metal or a magnet, or held hydrogen."}, "notes": ["The crystal is taken as perfectly ordered, and any mixing of its elements on one kind of site, as in a solid solution, would usually lower the conductivity, and greatly if their masses differ widely.", "The conductivity is a mean over directions, for the perfect lattice as it is at 0 K, whether or not that survives to this temperature.", "The force constants were fitted to the forces in 48 randomly displaced supercells, with Born charges found by perturbation theory with PBEsol+U, on the crystal as relaxed in that, with a U of 7 eV on Cu.", "The forces are those of the antiferromagnetic state that was calculated, at 0 K. Heat that the spins carry is left out, and so is their scattering of phonons. That scattering would lower the lattice's part, above all where the spins are disordered. In our test at 300 K, MnF₂, MnO and MnTe, and NiO and Fe₂O₃ with a U, came out at 0.7 to 1.4 times their measured conductivities, but Cr₂O₃ at 3.4 times.", "The strongest bonds set the cubic forces' share, which says little of a loosely held atom.", "The carriers' medians are weighted by the heat that each mode carries, and that of the free path needn't be the product of the other two. These medians follow whichever modes still carry the heat, so more scattering can raise them.", "Branches are counted from the lowest at each wavevector.", "The phonons' mesh has 630 wavevectors, and a listed mode's share of the heat is that of all its equivalent wavevectors together. The modes nearest Γ also stand for the longer waves that the mesh misses, so their shares, and those of the lowest frequencies, depend on the mesh.", "Tunnelling between branches is in the conductivity, and is left out of the shares of the heat and of the medians.", "The grains' walls are taken to scatter every phonon. The values by axis within one grain have the bulk crystal's tunnelling.", "An element's sites are numbered in the order in which the structure lists them.", "The heat capacity and the diffusivity too are the vibrations' alone.", "Wavevectors q are in the reciprocal axes of the conventional cell. After ≡ comes the shortest equivalent one.", "The remaining notes are on the crystal's structure and ground state.", "r²SCAN can choose the wrong magnetic order, or give one to a crystal that really has none."], "caution": "The crystal's structure or ground state is in some doubt; see the notes after the results.", "structure": {"cell": {"a": 7.529, "b": 9.366, "c": 5.391, "beta": 133.38}, "sites": [["Cu", "4a", 0, 0, 0], ["Cu", "4c", 0.25, 0.25, 0], ["Sc", "4e", 0, 0.3735, 0.25], ["O", "8f", 0.1613, 0.1799, 0.2172], ["O", "8f", 0.1965, 0.4262, 0.0949]], "relaxed_in": "r²SCAN", "starting_structure": "a calculated one from the Materials Project"}, "values": {"conductivity_W_per_m_K": 13, "conductivity_by_axis_W_per_m_K": {"a": 15, "b": 11, "c": 15}, "principal_conductivities_W_per_m_K": [11, 12, 15], "isotopically_pure_conductivity_W_per_m_K": 13, "conductivity_in_100_nm_grains_W_per_m_K": 8.5, "conductivity_by_axis_within_one_100_nm_grain_W_per_m_K": {"a": 9.1, "b": 7.7, "c": 9.3}, "frequency_below_which_heat_is_carried_in_100_nm_grains_cm-1": {"50%": 112, "90%": 242}, "percent_of_heat_by_the_lowest_three_branches_in_100_nm_grains": 67, "lattice_thermal_diffusivity_mm2_per_s": 4.0, "isochoric_heat_capacity_MJ_per_m3_K": 3.2, "heat_carriers": {"median_free_path_nm": 43, "median_speed_km_per_s": 3.4, "median_lifetime_ps": 11, "percent_of_heat_capacity_that_carries_half_the_heat": 1.2}, "frequency_below_which_heat_is_carried_cm-1": {"50%": 88, "90%": 200}, "percent_of_heat_by_frequency_cm-1": {"0 to 50": 19, "50 to 100": 37, "100 to 150": 23, "150 to 200": 11, "200 to 250": 4, "250 to 300": 1, "over 300": 5}, "percent_of_heat_by_branch": {"1": 29, "2": 24, "3": 24, "4": 3, "5": 3, "6": 2, "7 to 42": 15}, "modes_that_carry_the_most_heat": [{"branch": 3, "at": "q = (1/7, 0, 0)", "equivalent_wavevectors": 2, "frequency_cm-1": 60, "speed_km_per_s": 6.8, "lifetime_ps": 36, "percent_of_heat": 2.5}, {"branch": 1, "at": "q = (1/7, 0, −1/9)", "equivalent_wavevectors": 2, "frequency_cm-1": 21, "speed_km_per_s": 3.0, "lifetime_ps": 220, "percent_of_heat": 2.5}, {"branch": 3, "at": "q = (1/7, 0, −1/9)", "equivalent_wavevectors": 2, "frequency_cm-1": 54, "speed_km_per_s": 7.3, "lifetime_ps": 32, "percent_of_heat": 2.1}, {"branch": 2, "at": "q = (1/7, 0, −1/9)", "equivalent_wavevectors": 2, "frequency_cm-1": 27, "speed_km_per_s": 3.6, "lifetime_ps": 100, "percent_of_heat": 1.7}, {"branch": 3, "at": "q = (0, 0, 1/9)", "equivalent_wavevectors": 2, "frequency_cm-1": 63, "speed_km_per_s": 6.5, "lifetime_ps": 26, "percent_of_heat": 1.6}, {"branch": 2, "at": "q = (1/7, 0, 0)", "equivalent_wavevectors": 2, "frequency_cm-1": 30, "speed_km_per_s": 4.3, "lifetime_ps": 56, "percent_of_heat": 1.6}, {"branch": 3, "at": "q = (1/7, 1/5, −1/9)", "equivalent_wavevectors": 4, "frequency_cm-1": 74, "speed_km_per_s": 7.0, "lifetime_ps": 14, "percent_of_heat": 1.5}, {"branch": 3, "at": "q = (1/7, 1/5, 0)", "equivalent_wavevectors": 4, "frequency_cm-1": 77, "speed_km_per_s": 6.6, "lifetime_ps": 13, "percent_of_heat": 1.4}], "heat_capacity_weighted_anharmonic_linewidth_percent_of_frequency": 1.1, "cubic_forces_at_classical_thermal_displacements_percent_of_harmonic": 16, "four_phonon_percent_of_heat_carrying_phonons_scattering": 3, "tunnelling_percent_of_conductivity": 3}, "ground_state": {"method": "r²SCAN", "program": "dft", "energy_above_hull_meV_per_atom": 4, "magnetic_order": "antiferromagnetic"}, "notes_on_the_results": {"notes": ["The direction of the lowest principal value lies along b.", "The conductivity would be 3% higher without four-phonon scattering, and unchanged in the relaxation-time approximation.", "Our own correction for the longest sound waves, which phono3py's mesh samples poorly, gives 12% of the conductivity.", "Tunnelling isn't calculated again for the mean values without four-phonon scattering, with one isotope of each element and in grains, but is held at 0.40 W/(m K).", "By the fitted force constants, the lowest optical mode at Γ is 158 cm⁻¹, moving the atoms mostly along c, with 83% of its kinetic energy on Cu (71% on Cu1 and 12% on Cu2); and the lowest mode of the waves that double the cell, at the zone-boundary point q = (1, 0, 0) ≡ (0, 1, 0), is 100 cm⁻¹, with 49% of its kinetic energy on Cu (49% on Cu2), 33% on O (23% on O1 and 11% on O2) and 18% on Sc.", "A separate calculation of its harmonic spectrum, by frozen waves, found no imaginary mode at its own wavevectors.", "The remaining notes are on the crystal's structure and ground state.", "Without a U, the gap in r²SCAN of a compound with moments on an open d shell can be several times too narrow."]}, "run_times": {"this_property": ["Drawing of randomly displaced supercells: 3 s on 4 vCPUs (AMD EPYC).", "r²SCAN single point, 54 runs (spin-polarised): from 1.7 min (84 atoms, 24 k-points) to 7.7 min (140 atoms, 24 k-points) on 16 vCPUs, summing to 3.8 h.", "PBEsol+U single point, 2 runs (28 atoms, 36 k-points, spin-polarised): 31 to 35 s each on 4 vCPUs (AMD EPYC).", "PBEsol+U single point, 2 runs (28 atoms, spin-polarised): 28 s (150 k-points) and 42 s (144 k-points) on 16 vCPUs (AMD EPYC).", "PBEsol+U search for the lowest filling of the orbitals (28 atoms, 8 k-points, spin-polarised, light settings): 26 s on 4 vCPUs (AMD EPYC).", "PBEsol+U relaxation (28 atoms, 64 k-points, spin-polarised, 10 steps): 37 s on 16 vCPUs (AMD EPYC).", "PBEsol+U single point with band energies, 3 runs (28 atoms, 150 k-points, spin-polarised): from 28 s (bands at 15 k-points) to 52 s (bands at 159 k-points) on 16 vCPUs (AMD EPYC), summing to 1.8 min.", "PBEsol+U DFPT permittivity and Born charges with their ground state (28 atoms, 150 k-points, 600-point k-mesh for the field's response in a reduced basis, spin-polarised): 18 min on 32 vCPUs (AMD EPYC).", "phono3py and FourPhonon, phonon Boltzmann transport with three-phonon scattering and randomly sampled four-phonon processes, after a fit of force constants to given forces (14 atoms, 630 three-phonon q-points): 5.7 min on 16 vCPUs (Intel Xeon).", "Together these used 72 vCPU-hours."]}}